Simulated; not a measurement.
{"guest": "Cl", "face": "Al₃Ti(110)", "about": "Cl in place of Al, from the face inwards. That bears on whether it gathers at the face of a growing film of Al3Ti, or is buried in it. The face was cut from the crystal with a = 3.83, c = 8.61 Å, with Al outermost.", "method": "Plane-wave PAW DFT in VASP 6.6.1, with its usual datasets at 450 eV. rev-vdW-DF2 made the structures, from the proposals of the learned potential PET-MAD. RPBE, BEEF-vdW and r²SCAN+rVV10 are single points on those, with all lengths scaled to each one's own lattice. The face is an ideal one, in a small cell with no other defect, and energies are electronic unless they say otherwise. The slab is Al42Ti12, 10.8 Å thick with its lowest 18 atoms held, in a cell of 0.70 nm² by 24.3 Å. Its k-mesh is 3×3 for structures and 4×4 shifted for energies, which are extrapolated from a Gaussian smearing of 0.2 eV, and have a dipole correction. The slab's runs have no spin, and each state was tested for a magnet from one start in rev-vdW-DF2. Against rev-vdW-DF2's, lengths are +1.0% in RPBE, +0.1% in BEEF-vdW, -0.4% in r²SCAN+rVV10. The guest is counted from HCl less ½ H2, in the gas, and the atom that it replaces from solid Al, which needn't be in equilibrium with this compound.", "search": "One Al atom was replaced in each of 4 of its planes, which belong to 2 unlike sublattices. Energies are compared within each. At each site, PET-MAD relaxed 32 starts up to 1.5 Å off the site, and DFT the lowest one or two that stayed within 2.4 Å of it and left the other atoms on theirs. Any structure in which whole planes of the film had slid was set aside, even if lower, since these values are for the unfaulted film. The guest may be lower between the atoms, on top of the face, or where a neighbour has filled the site, none of which is sought here, and nor is any barrier.", "known_errors": ["Our check against measurements, mostly quoted ones, had only lone atoms in pure metals, with no halogen and only two on a lattice site. It added the interstitials' zero-point energies. For the deepest H's energy against the enthalpy of solution in the bulk, in 14 cases (H), rev-vdW-DF2 was off by a mean 0.11 eV (24% of their mean size), and by 21% in the changes between them, which met our mark. The first figure is 42% in RPBE, 52% in BEEF-vdW and 23% in r²SCAN+rVV10. For the face's state against the deepest, beside the enthalpy of segregation, in 15 cases (C, S, Si and H), rev-vdW-DF2 was off by a mean 0.29 eV (23% of their mean size), and by 56% in the changes between them, which missed our mark. The first figure is 25% in RPBE, 25% in BEEF-vdW and 30% in r²SCAN+rVV10. Those on a lattice site were off by 0.70 eV (50%) and 0.75 eV (79%), against measurements that we had marked beforehand as weak.", "In random samples, the differences between a case's states and tops moved by a mean 0.01 eV (1% of their mean size) and at most 0.10 eV, in 174 cases, with two more k-points each way in rev-vdW-DF2. Lone atoms' formation energies then moved by a mean 0.01 eV (1% of their mean size) and at most 0.14 eV, in 171 cases. The Bader charges' grid wasn't tested.", "Our DFT code, a second code with its own datasets, differed on the energies between states and tops by a mean 0.02 eV (1% of their mean size) and at most 0.14 eV, in 122 cases, and in r²SCAN+rVV10 by a mean 0.02 eV (1% of their mean size) and at most 0.15 eV, in 122 cases. It didn't repeat the formation energies.", "On lattice sites, a larger slab moved those differences in rev-vdW-DF2 by a mean 0.11 eV (13% of their mean size) and at most 0.53 eV, in 18 cases, and the formation energies by a mean 0.09 eV (5% of their mean size) and at most 0.59 eV, in 20 cases.", "Between the atoms, a larger slab moved those differences in rev-vdW-DF2 by a mean 0.08 eV (4% of their mean size) and at most 0.37 eV, in 9 cases, and the formation energies by a mean 0.05 eV (4% of their mean size) and at most 0.20 eV, in 9 cases.", "With three times the starts, on the same potential, 1 of 119 states and 1 of 15 tops were new or over 0.05 eV lower."], "sites": [{"site_under_the_outermost_atoms_Å": 0.0, "sublattice": "A", "the_guest_lies": "beside or over the vacancy, rather than in it", "formation_energy_eV": {"rev-vdW-DF2": -0.52, "RPBE": -0.13, "BEEF-vdW": -0.41, "r²SCAN+rVV10": -0.44, "range": "0.39 eV, 104% of their mean size", "signs": "agree"}, "energy_over_that_at_5.4_Å_eV": {"rev-vdW-DF2": -2.56, "RPBE": -2.95, "BEEF-vdW": -2.91, "r²SCAN+rVV10": -2.97, "range": "0.41 eV, 14% of their mean size", "signs": "agree"}, "in_rev-vdW-DF2": {"move_off_the_site_Å": 1.94, "height_over_the_clean_face's_outermost_atoms_Å": 1.13, "nearest_neighbours_Å": {"Al": [2.22], "Ti": [2.63]}, "bader_charge_e": -0.82, "largest_move_of_a_film_atom_Å": 0.21, "it_and_its_neighbours_Å": "Cl 0.00 0.00 1.13; Al -1.90 0.17 0.00; Ti 0.47 -1.16 -1.18"}}, {"site_under_the_outermost_atoms_Å": 1.1, "sublattice": "B", "the_guest_lies": "beside or over the vacancy, rather than in it", "formation_energy_eV": {"rev-vdW-DF2": 0.71, "RPBE": 1.3, "BEEF-vdW": 0.96, "r²SCAN+rVV10": 1.0, "range": "0.59 eV, 59% of their mean size", "signs": "agree"}, "energy_over_that_at_4.0_Å_eV": {"rev-vdW-DF2": -0.67, "RPBE": -0.87, "BEEF-vdW": -0.91, "r²SCAN+rVV10": -0.75, "range": "0.24 eV, 30% of their mean size", "signs": "agree"}, "in_rev-vdW-DF2": {"move_off_the_site_Å": 1.2, "height_over_the_clean_face's_outermost_atoms_Å": 0.1, "nearest_neighbours_Å": {"Al": [2.77, 2.77, 2.78, 2.78], "Ti": [2.85, 2.87]}, "bader_charge_e": -0.89, "largest_move_of_a_film_atom_Å": 0.26, "it_and_its_neighbours_Å": "Cl 0.00 0.00 0.10; Al -0.09 -2.77 0.02; Al -2.34 1.48 0.02; Al 2.36 -1.47 0.02; Al 0.11 2.78 0.02; Ti -2.26 -1.20 -1.16; Ti 2.28 1.21 -1.16"}}, {"site_under_the_outermost_atoms_Å": 4.0, "sublattice": "B", "the_guest_lies": "in the site", "formation_energy_eV": {"rev-vdW-DF2": 1.38, "RPBE": 2.16, "BEEF-vdW": 1.87, "r²SCAN+rVV10": 1.75, "range": "0.78 eV, 44% of their mean size", "signs": "agree"}, "in_rev-vdW-DF2": {"move_off_the_site_Å": 0.0, "height_over_the_clean_face's_outermost_atoms_Å": -3.96, "nearest_neighbours_Å": {"Ti": [2.48, 2.51, 2.53, 2.53], "Al": [2.99, 2.99, 2.99, 2.99, 3.02, 3.02, 3.02, 3.02]}, "bader_charge_e": -0.99, "largest_move_of_a_film_atom_Å": 0.23, "it_and_its_neighbours_Å": "Cl 0.00 0.00 -3.96; Ti 0.00 0.00 -1.48; Ti 0.00 0.00 -6.47; Ti -2.24 -1.18 -4.02; Ti 2.24 1.18 -4.02; Al -2.29 1.39 -2.64; Al 0.14 2.67 -2.64; Al 2.29 -1.39 -2.64; Al -0.14 -2.67 -2.64; Al -2.29 1.36 -5.39; Al 0.16 2.66 -5.39; Al 2.29 -1.36 -5.39; Al -0.16 -2.66 -5.39"}}, {"site_under_the_outermost_atoms_Å": 5.4, "sublattice": "A", "the_guest_lies": "in the site", "formation_energy_eV": {"rev-vdW-DF2": 2.04, "RPBE": 2.82, "BEEF-vdW": 2.5, "r²SCAN+rVV10": 2.52, "range": "0.78 eV, 32% of their mean size", "signs": "agree"}, "in_rev-vdW-DF2": {"move_off_the_site_Å": 0.06, "height_over_the_clean_face's_outermost_atoms_Å": -5.3, "nearest_neighbours_Å": {"Ti": [2.77, 2.79, 2.79, 2.82], "Al": [2.78, 2.81, 2.81, 2.83, 3.02, 3.04, 3.04, 3.05]}, "bader_charge_e": -0.95, "largest_move_of_a_film_atom_Å": 0.19, "it_and_its_neighbours_Å": "Cl 0.00 0.00 -5.30; Ti -0.18 -2.46 -4.04; Al -0.01 0.01 -8.08; Ti 0.17 2.48 -4.04; Ti 2.14 -1.24 -6.60; Al -2.49 -1.31 -5.35; Al 2.48 1.33 -5.35; Ti -2.16 1.26 -6.60; Al -0.01 0.01 -2.47; Al 2.31 -1.34 -3.88; Al -2.31 1.36 -3.88; Al -0.19 -2.66 -6.76; Al 0.17 2.67 -6.76"}}], "run_times": ["rev-vdW-DF2 single points on a crystal at several volumes in VASP, 2 runs (1 to 4 atoms): 364 to 546 s each on 16 vCPUs (AMD EPYC).", "RPBE single points on a crystal at several volumes in VASP, 2 runs (1 to 4 atoms): 19 to 60 s each on 16 vCPUs (AMD EPYC).", "BEEF-vdW single points on a crystal at several volumes in VASP, 2 runs (1 to 4 atoms): 347 to 553 s each on 16 vCPUs (AMD EPYC).", "r²SCAN+rVV10 single points on a crystal at several volumes in VASP, 2 runs (1 to 4 atoms): 100 to 242 s each on 16 vCPUs (AMD EPYC).", "a search with the learned potential PET-MAD, 5 runs (54 atoms): 29 to 58 s each on 16 vCPUs (AMD EPYC, Intel Xeon).", "rev-vdW-DF2 relaxation of a slab in VASP, with the learned potential PET-MAD choosing the steps, 7 runs (54 atoms): 375 to 758 s each on 16 vCPUs (AMD EPYC).", "rev-vdW-DF2 single point on a slab in VASP, with Bader's charges by critic2, 5 runs (54 atoms): 508 to 1,161 s each on 16 vCPUs (AMD EPYC).", "RPBE, BEEF-vdW and r²SCAN+rVV10 single points on a slab in VASP, 5 runs (54 atoms): 1,787 to 2,983 s each on 16 vCPUs (AMD EPYC).", "rev-vdW-DF2 test for spin in VASP, 5 runs (54 atoms): 953 to 1,766 s each on 16 vCPUs (AMD EPYC, Intel Xeon).", "rev-vdW-DF2 relaxation of a molecule, and its single points in four functionals, in VASP, 2 runs (2 atoms): 132 to 182 s each on 16 vCPUs (AMD EPYC)."]}